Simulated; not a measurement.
{"formula": "FePt2", "space_group": "I4/mmm", "property": "orbital make-up of the electronic states", "method": {"name": "r²SCAN, with Löwdin's projections of the states", "program": "our DFT code", "known_error": "In our tests on 61 crystals, our DFT code and VASP agreed within 0.05 eV on a centre and 1 point on a share nine times in ten, but another choice of orbitals often changes a share by 10 to 60% of itself, and typically moves a centre by 0.1 eV, or by 0.3 for an early metal's d and 0.7 for a metal's p."}, "notes": ["Our DFT code projects the states on free atoms' orbitals, made orthogonal by Löwdin's method, and our own script averages over energy, so counts and shares are approximate.", "A shell's centre is the mean energy of the middle 80% of its filled states, over all its element's atoms, and its marks are the means around their 10% and 90% points. Its count includes its share of the bonds, so a formally empty shell has one too.", "Energies are from the Fermi level, and states are counted down to −12 eV. A shell may have gaps between its marks, so its centre is a mean and needn't be a level. Weight in a distant band can pull a mark far out, and the centre too.", "Densities of states are of both spins, and are converged to about 5%, except beside narrow peaks and in dips. Those at the Fermi level are averaged over about 0.1 eV, so beside a steep edge they take in its tail.", "The rest of the states lies in shells that aren't named, such as most elements' outer s, or in no orbital, as between the atoms. Most metals' empty p shells aren't projected on, so their neighbours' counts and shares take in part of that weight.", "These states are calculated without spin–orbit coupling, which would split Pt 5d.", "The remaining notes are on the crystal's structure and ground state.", "r²SCAN puts the magnetic metals Cr, Fe and Co too low in energy beside many of their compounds, so one that has been made can seem unstable, most of all where that element is among its competing phases.", "r²SCAN can give a metal moments that are too large, or that the real one lacks, and can choose the wrong order."], "caution": "The crystal's structure or ground state is in some doubt; see the notes after the results.", "values": {"filled_shells": {"Fe 3d": {"electrons_per_atom": 6.5, "centre_eV": -3.54, "lower_mark_eV": -5.7, "upper_mark_eV": -0.9}, "Pt 5d": {"electrons_per_atom": 9.0, "centre_eV": -3.53, "lower_mark_eV": -6.1, "upper_mark_eV": -1.1}}, "states_at_the_fermi_level_per_eV_per_atom": 0.57, "mean_states_per_eV_per_atom_in_ranges_from_the_fermi_level": {"−1.5 to 0 eV": 0.99, "−0.3 to 0 eV": 0.59, "0 to 0.3 eV": 0.6, "0 to 1.5 eV": 0.74}, "shares_at_the_fermi_level_percent": {"Fe 3d": 46, "Pt 5d": 37, "the rest": 16}, "states_at_the_fermi_level_per_eV_per_atom_of_its_element": {"Fe 3d": 0.8, "Pt 5d": 0.32}}, "structure": {"cell": {"a": 2.748, "c": 11.419}, "sites": [["Fe", "2a", 0, 0, 0], ["Pt", "4e", 0, 0, 0.3425]], "relaxed_in": "r²SCAN", "starting_structure": "a calculated one from the Alexandria database"}, "ground_state": {"method": "r²SCAN", "program": "our DFT code", "energy_above_hull_meV_per_atom": 4, "magnetic_order": "ferromagnetic", "kind_of_order_is_decided_in_this_method": false}, "notes_on_the_results": {"notes": ["Within 1.5 eV of the Fermi level the density of states, per eV and atom and averaged over about 0.1 eV, is highest (1.44) at the lower end of that range. Within 1.5 eV of the Fermi level it is lowest (0.55) at −0.10 eV.", "The remaining notes are on the crystal's structure and ground state.", "The crystal's relaxation began in space group C2/m with 6 atoms in the primitive cell, and ended within 0.03 Å of the higher symmetry of space group I4/mmm.", "The magnetic order is undecided, since an order that lay near or below parallel spins in rougher runs has no final run on this structure."]}, "run_times": {"this_property": ["Our DFT code, r²SCAN single point with density of states (12 atoms, 294 k-points, 12×12×12 k-mesh for the density of states, spin-polarised): 3.4 min on 16 vCPUs (Intel Xeon)."]}}